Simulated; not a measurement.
{"formula": "Sr6YSc(BO3)6", "space_group": "R-3", "property": "spin–orbit splittings at the band edges", "method": {"name": "r²SCAN with spin–orbit coupling", "program": "dft", "known_error": "In our tests on 11 semiconductors with no atom heavier than tellurium, r²SCAN's split-off energies were typically 5% under the measured ones (in Carrier and Wei, arXiv:cond-mat/0403409), while its gaps are usually too narrow, and its spin splittings have had only one test against measurement (Sakano et al., arXiv:1205.3005)."}, "notes": ["The bands, and so the gap, were made self-consistent with spin–orbit coupling, with no atom moved.", "The crystal has an inversion, which with time reversal keeps every level twofold, so no band's spins are split.", "Coordinates of k are in the reciprocal axes of the conventional cell.", "The remaining notes are on the crystal's structure and ground state.", "The gap in r²SCAN is typically 20 to 30% too narrow, by our tests."], "structure": {"cell": {"a": 12.252, "c": 9.268}, "sites": [["Sr", "18f", 0.0427, 0.4696, 0.3093], ["Y", "3a", 0, 0, 0], ["Sc", "3b", 0, 0, 0.5], ["B", "18f", 0.0574, 0.1968, 0.2385], ["O", "18f", 0.0023, 0.2627, 0.19], ["O", "18f", 0.0381, 0.8739, 0.147], ["O", "18f", 0.0498, 0.164, 0.3829]], "relaxed_in": "r²SCAN", "starting_structure": "a measured one from the Crystallography Open Database"}, "values": {"r²SCAN_gap_without_the_coupling_eV": 5.25, "r²SCAN_gap_with_the_coupling_eV": 5.25, "valence_top_at": "near k = (0.68, −0.53, 0.18)", "conduction_bottom_at": "Γ", "valence_spin_splitting_meV": 0, "valence_spin_splitting_coefficient_α_eV_Å": 0, "conduction_spin_splitting_meV": 0, "conduction_spin_splitting_coefficient_α_eV_Å": 0}, "ground_state": {"method": "r²SCAN", "program": "dft", "energy_above_hull_meV_per_atom": 0, "magnetic_order": "none"}, "notes_on_the_results": {"notes": ["Without the coupling, the conduction edge at Γ has three levels within 37 meV. With it, the second pair of levels there lies 34 meV higher than the first, and the third 44 meV higher. The closest fit to one threefold level has a split-off energy of 13 meV. That doesn't count as a value, since unrelated levels can fit so small an energy by chance.", "Without the coupling, the valence edge isn't a threefold level that lies clear of the other bands, so it gets no split-off energy."]}, "run_times": {"this_property": ["r²SCAN+SOC single point with band energies (32 atoms, 3×3×3 k-mesh, with a search for the band edges): 9.7 min on 16 vCPUs (AMD EPYC)."]}}